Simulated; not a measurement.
{"material": "amorphous SiO₂/largely crystalline HfO₂ with an oxide layer of 75% Ge and 25% Be", "family": "dipole layers between amorphous silica and largely crystalline hafnia", "design": {"dopant": "Ge", "codopant": "Be", "share": 25}, "added_cations_1e14_per_cm2": {"Be": 1.81, "Ge": 5.44}, "method": "Learned potentials made this structure. NEP89 quenched the two films, and PET-MAD relaxed them, and then, with every mass set to 25 u, melted the middle of the stack at 5000 K, held it at 3200 K for 4.5 ps, cooled it to 1400 K in 9 ps and then to 100 K, and relaxed it. r²SCAN at 500 eV (PAW, Γ point, dipole correction) then relaxed it for up to 12 steps, towards 0.12 eV/Å. Atoms tagged 0 stayed where the potentials put them, and those tagged 2 moved as one body. The undoped stacks' and crystalline oxides' values were calculated beforehand in the DFT code, with the same PAW files. A threshold shift is the vacuum step of a blank, which is the same stack with a layer of HfO₂, less this stack's.", "check_against_measurements": "This method missed its check: for six elements, differences between mean shifts were 0.32 V off, where 0.25 was allowed and predicting no change gives 0.44. That supports a large change's direction, and not its size. The other quantities are unchecked. No measured shift was compared for Be. No measured shift was compared for Ge.", "limits": "There is no silicon channel, gate metal or fixed charge, and the layer was put at the interface by hand. The potentials have no explicit long-range electrostatics. PET-MAD's energies favour large dipoles more than r²SCAN's do, so it probably exaggerates differences between layers. The slab's free faces can set its gap. The melt's height is fixed by an assumed volume for each oxide, which the added thickness mostly repeats.", "note": "This is one small glass. Its step scatters from glass to glass by 0.6 to 1.2 V, depending on the layer, so only the mean of many is a prediction. A state's shares are as the DFT code divides it among the atoms, and another division would give other shares.", "zero_of_the_shifts": "The blank only adds HfO₂ to HfO₂, which should shift nothing, yet its vacuum step lies 0.26 ± 0.05 V from that of the stack with no layer, for an unknown cause. So the zero of these shifts is unsure by about that much, and those from the blank were mostly more negative than the measured ones. This layer's mean shift is negative from the blank and positive from the stack with no layer, so the calculation doesn't show which way it moves a threshold.", "threshold_shift_of_all_cells_V": {"mean": -0.013, "standard_error": 0.083, "cells": 125, "mean_from_the_stack_with_no_layer": 0.26}, "r2SCAN": {"vacuum_step_hafnia_less_silica_eV": -3.389, "slab_gap_eV": 2.283, "highest_filled_state_shares": {"Si": 0.04, "O": 0.95, "Hf": 0.0, "Ge": 0.0, "Be": 0.02}, "lowest_empty_state_shares": {"Si": 0.0, "O": 0.47, "Hf": 0.41, "Ge": 0.11, "Be": 0.01}, "threshold_shift_V": 1.985, "largest_force_left_eV_per_angstrom": 0.103, "dopants": {"Be": {"effective_coordination_number": 3.05, "oxygen_bond_angstrom": 1.564, "share_of_its_oxygens_on_Si": 0.57, "share_of_its_oxygens_on_Hf": 0.57}, "Ge": {"effective_coordination_number": 4.09, "oxygen_bond_angstrom": 1.76, "share_of_its_oxygens_on_Si": 0.05, "share_of_its_oxygens_on_Hf": 0.81}}, "Si_O_Si_bridges": 44, "oxygens_on_one_Si": 8, "O_O_bonds": 0}, "structure_from_the_learned_potentials": {"cell_angstrom": [10.5, 10.5, 29.0], "elements": "Si O Si O O Si Si O Si O O O O Si O Si O O O O Si O Si O O Si Si Si O O O O Si O O Si O O O Si O O O Si O Si O O O O O O O Si Si O O O O O O O Si Si Si O Si O O Si O O O Hf O O O Hf Hf O Hf O O O O O O O O O O Hf O O O Hf O O O Hf O O O O O Hf O O O Hf O Hf O Hf Hf O Hf O O O O O Hf Hf O Hf Hf O O O Hf O Hf Hf O O Hf O O O Hf O Hf Hf Ge O Ge O O O O O O Be O Ge Ge O Ge O O Be O O Ge O", "tags": "0000110001101111111110100001111010101101010011010100110011100000000011001221112122121221222111111121221122212212212212111222111122122112212221111111111111111111111111", "positions_angstrom": [[4.75, 7.036, 8.731], [2.42, 5.132, 5.985], [0.911, 1.338, 6.25], [9.968, 1.146, 5.481], [7.974, 1.893, 12.258], [7.341, 5.686, 9.372], [4.015, 5.354, 6.362], [6.361, 6.863, 8.941], [9.177, 10.267, 5.914], [10.178, 8.433, 9.782], [5.627, 0.596, 11.966], [8.077, 5.046, 8.083], [1.68, 3.824, 12.59], [4.218, 0.52, 11.157], [6.331, 4.707, 10.19], [10.28, 9.698, 10.794], [2.862, 4.922, 10.373], [9.222, 7.148, 12.722], [4.533, 0.75, 9.562], [2.251, 8.461, 9.607], [1.6, 4.743, 9.456], [4.184, 5.686, 7.971], [2.497, 8.533, 11.236], [8.884, 2.545, 8.195], [4.571, 6.675, 5.574], [6.017, 2.934, 6.337], [1.333, 4.062, 6.578], [6.603, 1.788, 11.482], [1.147, 9.408, 11.645], [7.176, 5.361, 12.594], [3.676, 9.575, 11.544], [9.097, 10.41, 7.554], [0.264, 3.569, 11.795], [2.568, 8.235, 5.593], [3.232, 1.728, 11.683], [8.727, 3.839, 7.222], [9.249, 10.061, 12.017], [6.947, 1.472, 9.907], [7.56, 3.459, 6.133], [8.637, 5.784, 12.027], [10.188, 4.301, 6.585], [5.786, 3.103, 11.972], [1.618, 2.688, 5.744], [0.97, 7.788, 8.946], [0.938, 6.185, 9.067], [9.29, 1.061, 12.638], [4.386, 8.223, 7.67], [10.5, 2.01, 12.101], [6.209, 0.022, 7.589], [9.997, 0.554, 9.897], [0.701, 8.116, 7.411], [10.209, 9.089, 5.393], [0.432, 3.88, 10.238], [2.769, 2.613, 12.94], [6.171, 10.5, 5.959], [0.667, 1.459, 7.849], [8.507, 6.086, 10.447], [2.21, 1.699, 14.174], [4.254, 7.206, 10.211], [5.818, 1.536, 5.498], [7.659, 10.104, 5.383], [1.819, 3.884, 8.1], [4.148, 8.184, 6.048], [5.887, 1.155, 8.699], [1.2, 8.951, 6.107], [4.926, 4.071, 5.945], [9.696, 1.158, 8.44], [5.078, 9.391, 5.458], [9.66, 4.578, 12.417], [5.927, 4.695, 11.763], [1.77, 10.483, 6.119], [5.759, 2.565, 7.908], [4.066, 10.392, 18.604], [4.271, 2.448, 23.192], [0.271, 9.452, 21.604], [7.017, 5.909, 17.921], [10.084, 8.744, 17.454], [5.667, 9.394, 19.389], [6.937, 7.698, 22.089], [2.585, 7.114, 12.08], [4.274, 5.947, 23.191], [3.128, 0.699, 23.614], [9.642, 0.493, 19.667], [5.57, 7.697, 23.562], [9.527, 5.423, 17.625], [0.273, 5.95, 21.604], [5.522, 9.451, 21.606], [3.744, 3.611, 13.815], [0.318, 4.198, 23.559], [8.047, 2.448, 21.801], [8.05, 5.949, 21.799], [2.789, 2.83, 15.679], [6.57, 7.742, 20.085], [6.595, 4.103, 19.947], [1.438, 6.077, 17.794], [3.1, 5.7, 13.722], [9.456, 4.112, 19.798], [0.406, 3.436, 15.705], [8.378, 4.199, 23.612], [0.282, 5.865, 19.398], [5.519, 2.45, 21.605], [3.129, 7.699, 23.613], [6.395, 0.812, 19.965], [1.229, 7.735, 19.964], [0.268, 2.447, 21.601], [9.523, 2.447, 23.188], [3.127, 4.199, 23.617], [2.145, 9.035, 16.499], [5.569, 4.197, 23.561], [9.526, 9.448, 23.192], [1.687, 0.875, 19.872], [9.522, 5.947, 23.189], [0.321, 0.7, 23.561], [0.666, 5.381, 16.133], [1.686, 4.199, 22.088], [2.799, 9.449, 21.802], [9.502, 2.065, 15.86], [5.522, 5.948, 21.604], [1.126, 6.347, 14.286], [9.204, 7.394, 19.335], [1.602, 4.088, 19.869], [8.38, 0.7, 23.616], [4.273, 9.449, 23.191], [6.936, 0.699, 22.09], [4.004, 5.094, 18.933], [10.257, 9.076, 19.556], [8.488, 7.314, 17.285], [9.33, 1.053, 14.225], [2.796, 2.449, 21.803], [2.8, 5.948, 21.802], [5.562, 6.095, 19.354], [5.569, 0.7, 23.563], [1.686, 0.698, 22.087], [3.837, 8.102, 16.521], [4.694, 7.747, 18.354], [8.048, 9.449, 21.808], [1.688, 7.698, 22.088], [7.126, 9.234, 17.998], [8.379, 7.696, 23.616], [0.32, 7.7, 23.56], [6.935, 4.198, 22.088], [9.544, 6.64, 15.586], [8.105, 4.091, 18.288], [0.01, 2.247, 19.5], [3.003, 1.218, 18.762], [0.088, 9.038, 14.522], [10.194, 7.398, 14.112], [7.272, 0.806, 16.02], [2.588, 4.803, 15.652], [3.985, 2.597, 19.401], [4.588, 5.498, 12.224], [2.185, 2.2, 17.587], [4.69, 2.284, 16.06], [3.061, 4.023, 19.288], [9.326, 2.506, 17.887], [6.362, 2.303, 16.337], [6.763, 9.633, 16.282], [5.071, 9.511, 15.978], [5.734, 2.46, 19.721], [3.967, 6.935, 14.972], [7.709, 8.336, 15.679], [3.588, 6.11, 11.028], [6.48, 2.649, 18.082], [7.72, 3.378, 16.018], [0.522, 9.524, 16.148], [0.236, 0.659, 16.528]]}, "structure_after_r2SCAN": {"cell_angstrom": [10.5, 10.5, 29.0], "elements": "Si O Si O O Si Si O Si O O O O Si O Si O O O O Si O Si O O Si Si Si O O O O Si O O Si O O O Si O O O Si O Si O O O O O O O Si Si O O O O O O O Si Si Si O Si O O Si O O O Hf O O O Hf Hf O Hf O O O O O O O O O O Hf O O O Hf O O O Hf O O O O O Hf O O O Hf O Hf O Hf Hf O Hf O O O O O Hf Hf O Hf Hf O O O Hf O Hf Hf O O Hf O O O Hf O Hf Hf Ge O Ge O O O O O O Be O Ge Ge O Ge O O Be O O Ge O", "tags": "0000110001101111111110100001111010101101010011010100110011100000000011001221112122121221222111111121221122212212212212111222111122122112212221111111111111111111111111", "positions_angstrom": [[4.75, 7.036, 8.731], [2.42, 5.132, 5.985], [0.911, 1.338, 6.25], [9.968, 1.146, 5.481], [7.912, 1.78, 12.373], [7.342, 5.684, 9.367], [4.015, 5.354, 6.362], [6.361, 6.863, 8.941], [9.177, 10.267, 5.914], [10.173, 8.406, 9.791], [5.595, 0.548, 11.964], [8.077, 5.046, 8.083], [1.657, 3.718, 12.63], [4.203, 0.467, 11.13], [6.334, 4.696, 10.178], [10.276, 9.678, 10.79], [2.838, 4.89, 10.42], [9.205, 7.011, 12.843], [4.535, 0.724, 9.551], [2.244, 8.458, 9.624], [1.6, 4.731, 9.46], [4.184, 5.686, 7.971], [2.478, 8.493, 11.256], [8.884, 2.545, 8.195], [4.571, 6.675, 5.574], [6.017, 2.934, 6.337], [1.333, 4.062, 6.578], [6.592, 1.723, 11.493], [1.133, 9.379, 11.664], [7.16, 5.271, 12.612], [3.668, 9.528, 11.551], [9.097, 10.41, 7.554], [0.256, 3.504, 11.787], [2.568, 8.235, 5.593], [3.199, 1.667, 11.643], [8.727, 3.839, 7.222], [9.233, 10.006, 12.013], [6.954, 1.44, 9.922], [7.56, 3.459, 6.133], [8.616, 5.702, 12.046], [10.188, 4.301, 6.585], [5.778, 3.053, 11.928], [1.618, 2.688, 5.744], [0.97, 7.788, 8.946], [0.95, 6.182, 9.085], [9.274, 0.989, 12.661], [4.386, 8.223, 7.67], [10.45, 1.955, 12.091], [6.209, 0.022, 7.589], [9.998, 0.535, 9.898], [0.701, 8.116, 7.411], [10.209, 9.089, 5.393], [0.438, 3.852, 10.246], [2.762, 2.509, 12.928], [6.171, 10.5, 5.959], [0.667, 1.459, 7.849], [8.489, 6.066, 10.483], [2.278, 1.558, 14.169], [4.242, 7.176, 10.215], [5.818, 1.536, 5.498], [7.659, 10.104, 5.383], [1.819, 3.884, 8.1], [4.148, 8.184, 6.048], [5.887, 1.155, 8.699], [1.2, 8.951, 6.107], [4.926, 4.071, 5.945], [9.696, 1.158, 8.44], [5.078, 9.391, 5.458], [9.645, 4.498, 12.418], [5.924, 4.641, 11.74], [1.77, 10.483, 6.119], [5.759, 2.565, 7.908], [4.093, 9.919, 18.733], [4.288, 2.011, 23.329], [0.288, 9.015, 21.74], [7.075, 5.503, 18.052], [10.168, 8.34, 17.585], [5.728, 8.973, 19.497], [6.954, 7.261, 22.226], [2.579, 7.072, 12.115], [4.291, 5.51, 23.328], [3.145, 0.262, 23.75], [9.64, 0.068, 19.867], [5.587, 7.26, 23.698], [9.591, 5.032, 17.752], [0.29, 5.513, 21.74], [5.539, 9.014, 21.742], [3.766, 3.496, 13.784], [0.336, 3.761, 23.695], [8.064, 2.011, 21.937], [8.067, 5.512, 21.935], [2.958, 2.611, 15.678], [6.587, 7.312, 20.219], [6.642, 3.655, 20.078], [1.499, 5.68, 17.951], [3.131, 5.559, 13.714], [9.482, 3.705, 19.939], [0.548, 3.123, 15.893], [8.395, 3.762, 23.748], [0.325, 5.438, 19.514], [5.536, 2.013, 21.742], [3.147, 7.262, 23.75], [6.421, 0.393, 20.091], [1.265, 7.307, 20.12], [0.285, 2.01, 21.737], [9.54, 2.01, 23.325], [3.144, 3.762, 23.753], [2.218, 8.727, 16.64], [5.586, 3.76, 23.698], [9.543, 9.011, 23.328], [1.712, 0.474, 19.906], [9.54, 5.51, 23.325], [0.338, 0.263, 23.697], [0.778, 5.065, 16.232], [1.703, 3.762, 22.224], [2.817, 9.012, 21.938], [9.636, 1.751, 15.978], [5.539, 5.511, 21.741], [1.164, 6.097, 14.369], [9.251, 7.001, 19.466], [1.634, 3.629, 19.994], [8.397, 0.264, 23.752], [4.29, 9.012, 23.327], [6.953, 0.262, 22.227], [4.042, 4.644, 19.132], [10.319, 8.664, 19.669], [8.554, 6.908, 17.408], [9.425, 0.949, 14.253], [2.814, 2.013, 21.939], [2.818, 5.511, 21.938], [5.592, 5.687, 19.437], [5.587, 0.263, 23.699], [1.703, 0.261, 22.223], [3.939, 7.843, 16.599], [4.79, 7.327, 18.406], [8.065, 9.012, 21.944], [1.705, 7.262, 22.224], [7.223, 8.869, 18.144], [8.396, 7.259, 23.752], [0.338, 7.263, 23.696], [6.953, 3.762, 22.224], [9.603, 6.272, 15.698], [8.158, 3.692, 18.396], [-0.003, 1.812, 19.659], [3.053, 0.781, 18.791], [0.091, 8.731, 14.677], [10.201, 7.098, 14.228], [7.436, 0.468, 16.154], [2.688, 4.58, 15.718], [4.007, 2.134, 19.545], [4.589, 5.443, 12.227], [2.434, 1.761, 17.518], [4.879, 2.051, 15.933], [3.102, 3.553, 19.437], [9.378, 2.095, 18.032], [6.492, 1.964, 16.406], [6.905, 9.307, 16.422], [5.204, 9.252, 16.138], [5.765, 2.039, 19.826], [4.015, 6.74, 15.025], [7.795, 7.969, 15.824], [3.572, 6.088, 11.032], [6.49, 2.243, 18.173], [7.856, 3.058, 16.196], [0.582, 9.166, 16.285], [0.26, 0.29, 16.682]]}, "run_times": ["melt and quench of 2 cells with the learned potential PET-MAD, 64 runs (166 atoms): 2,776 to 7,722 s each on 4 vCPUs (AMD EPYC, Intel Xeon).", "r²SCAN relaxation, 128 runs (166 atoms): 108 to 814 s each on 16 vCPUs (AMD EPYC, Intel Xeon).", "HSE06 single point, 4 runs (166 atoms): 473 to 689 s each on 16 vCPUs (AMD EPYC)."]}